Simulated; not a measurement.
{"step": "Ni(dmap)2* → Ni(CH3N(CH3)CH2C(CH3)O)(dmap)* + H*", "covered_by": "CH3*, 6 in the cell, or 3.9 a nm²", "abbreviations": {"dmap": "1-dimethylamino-2-propoxide, C5H12NO"}, "face": "NiSi(111)", "about": "Part of a network of reactions for the thermal atomic layer deposition of NiSi on itself. The slab was cut from the crystal at rev-vdW-DF2's lattice (a = 5.156, b = 3.364, c = 5.600 Å), and is 8.2 Å thick, with its lowest 57% of atoms held and Ni and Si outermost. In rev-vdW-DF2 it had the lowest surface energy, by only 1 to 3%, of 39 endings of 9 low-index faces that aren't polar, each in its smallest cell, at chemical potentials midway between those of the film's equilibria with its two neighbouring solids. In rev-vdW-DF2's tests of this slab with Cl, CO and an adatom, a finer k-mesh than the energies' moved an energy of adsorption by up to 0.01 eV (0.8%), a wider cell (where the site was the same) by 0.009 eV (0.7%), and more held layers by 0.03 eV (2.3%), where the percentages are of those energies' mean size.", "method": "Plane-wave PAW DFT in our DFT code. rev-vdW-DF2 made the structures and vibrations, from starts that learned potentials proposed, and r²SCAN+rVV10, optB88-vdW and RPBE are single points on those structures. optB88-vdW is close kin to rev-vdW-DF2, so their agreement shows little. RPBE has no dispersion, so it binds large fragments too weakly, to the slab and to each other. A star marks what is adsorbed. Energies are electronic, with no zero-point energy unless they say so. PET-MAD ran with D3 dispersion. The slab is Ni56Si64, with its lowest 68 atoms held, in a cell of 1.54 nm² by 27.5 Å, with a dipole correction. Its k-mesh is 2×2 shifted for structures and 3×3 shifted for energies, which are extrapolated from a Gaussian smearing of 0.2 eV. Each energy had a search for lower electronic states. rev-vdW-DF2's also tested for a magnet, and the other methods have spin only where it found one. In a bond or a structure the slab's atoms are marked (s) and the layer's (l), and z is from the slab's highest atom under the layer alone. Atoms count as bonded within 1.22 times the sum of their covalent radii plus 0.1 Å, and hollows of different stacking aren't told apart. Wavenumbers are with the slab held still, so by the reduced mass the stretch of a bond to one of its atoms is too low, by up to about half where that atom is much the lighter. The layer is held still too, so the stretch of a heavy atom's bond to one of its light atoms can be several times too low. The layer's copies are spectators, and whatever the equation names is added to them. Every structure has that same count, which stay whole on the slab but are arranged anew, and its energy is taken against the layer alone, as its own search arranged it, which needn't be the lowest way. What is added can squeeze the spectators into the rest of a small cell, which can cost more than on a wide face at this coverage. Only a metal atom that is added, bare or in a complex, may bond to spectators, and not if one of its ligands is their like. Any other bond to one counts as another species, and so as another step. Whether such a layer would form, or last at a process's temperature, isn't tested here. Each reactant and product is at its lowest found, in a cell of its own with the whole layer. But Ni(dmap)2* was sought by landing the free molecule, so a lower form may lie behind a barrier. A path may pass through such a form, and the values still count from the given one.", "the_layer_alone_in_rev-vdW-DF2": {"copies_by_their_bonds": {"C to 1 Si": 6}}, "search": "The learned potential PET-MAD began 18 scans and 40 guesses with the bonds half made, tried tops in 64 further arrangements of the spectators, and refined the lowest. A further search put DFT's top on the clean face among the spectators. Another search began from a low pose of Ni(dmap)2* that DFT had relaxed, and DFT also tried pulling that apart. DFT tried only the lowest few paths, and a lower one may exist. Moves between sites, of the spectators too, are taken to be faster than the step.", "known_errors": ["Against 15 barriers of small molecules on Ru, Rh, Ir and NiAl, derived from measurements (three are those of functionals that match molecular beams, one of them RPBE), the mean absolute error was 0.41 eV (46% of the mean size) in rev-vdW-DF2, 0.50 (55%) in r²SCAN+rVV10, 0.35 (39%) in optB88-vdW and 0.16 (18%) in RPBE. On average rev-vdW-DF2 put the 7 from the gas 0.56 eV (77%) too low, the 5 splittings on the surface 0.29 eV (31%) too low and the 3 recombinations 0.28 eV (22%) too high. In rev-vdW-DF2, 29 differences between them of over 0.2 eV (0.87 on average) were 58% off, and 86% had the right sign. So rev-vdW-DF2 missed our pass mark (0.2 eV and 25%, with differences under 50% off and 85% right in sign). RPBE met it. Trends between faces are barely tested. No measured case had a halogen, a precursor or a large ligand, or was on Mo or a silicide.", "In all 26 whole reactions that were checked against tabulated enthalpies (of metal halides, carbonyls and RuO₄), all four methods put the way from the gaseous precursor to the film too far uphill, by a mean 1.6 to 1.9 eV a molecule (47% to 57% of the mean size). Their spread doesn't show this error, and how it's shared among the steps is unknown.", "That check is of clean faces. Among spectators only two values were checked, water's binding among O on Ru and CO's barrier to burning among O on Rh (with 0.44 of a layer, against the measured 0.5), and the mean absolute error was 0.18 eV (20% of the mean size) in rev-vdW-DF2, 0.33 (37%) in r²SCAN+rVV10, 0.18 (21%) in optB88-vdW and 0.27 (30%) in RPBE. These are too few for a pass.", "A lower arrangement may exist. A fragment that is no step's reactant has seldom had such a start.", "Of 161 random states and tops on covered faces, a search twice as long from another seed found one lower by over 0.1 eV for 29 (18%), by 1.12 eV at most, and only a higher one for 25. It found one for 1 of the 2 that had none.", "In 14 random cases with no spin in the narrower cells, VASP's r²SCAN+rVV10 gave the saddles' heights over their two ends within 0.008 eV of this program's on average (1.0% of their mean size), and 0.04 eV at worst."], "outcome": "The top is a saddle that was converged on DFT's forces, with a negative curvature along its mode. DFT relaxations from its two sides gave the structures before and after it. Those could stop at 0.05 eV/Å, so either may be a shelf and no true minimum.", "top_above_the_reactants_eV": {"covered": {"rev-vdW-DF2": 1.68, "r²SCAN+rVV10": 1.78, "optB88-vdW": 1.75, "RPBE": 1.94, "range": "0.26 eV, 15% of their mean size (0.10 eV without RPBE)"}, "clean": {"rev-vdW-DF2": 1.87, "r²SCAN+rVV10": 1.96, "optB88-vdW": 1.97, "RPBE": 2.04}}, "top_above_the_free_molecule_eV": {"covered": {"rev-vdW-DF2": -0.96, "r²SCAN+rVV10": -1.07, "optB88-vdW": -1.11, "RPBE": 1.89, "range": "3.00 eV, 239% of their mean size (0.15 eV without RPBE)", "signs": "differ, but only by RPBE's"}, "clean": {"rev-vdW-DF2": -2.84, "r²SCAN+rVV10": -3.11, "optB88-vdW": -2.9, "RPBE": -0.68}}, "rise_of_the_top_from_the_clean_face_eV": {"rev-vdW-DF2": 1.88, "r²SCAN+rVV10": 2.04, "optB88-vdW": 1.79, "RPBE": 2.58, "range": "0.79 eV, 38% of their mean size (0.25 eV without RPBE)", "signs": "agree"}, "entrance": "PET-MAD pressed the molecule through the layer onto the slab and lifted it off in several ways, and DFT relaxed only the highest point of the lowest one or two, with the height of its centre held and springs that keep its bonds from stretching far, which can raise it. A point whose layer then moved by over 0.8 Å is passed over, so the easiest way in may be lower. It lay 4.3 Å from the slab, and at -0.18 eV against the free molecule in rev-vdW-DF2. So no clear barrier over the gas was seen, but the potential may hide one further in. The layer moved by up to 0.3 Å in that relaxation, so a point further in may lie higher.", "rates": {"about": "By transition-state theory, at kT/h over the highest in free energy of the top and the two sides, with no tunnelling, diffusion or count of equivalent paths. Where two fragments meet, a constant is per site, and is to be multiplied by both coverages. The adsorbate's atoms vibrate harmonically on a rigid slab, with imaginary modes and those under 50 cm⁻¹ raised to that, which understates the entropy of what is loosely bound. They leave out the layer's own vibrations and the entropy of its arrangements. The products apart have no energy here, so no rise to them is counted.", "°C": [200, 300, 400], "forward": {"rev-vdW-DF2_zero_point_change_to_the_top_eV": -0.19, "rev-vdW-DF2_prefactor_over_the_top_at_300_°C_per_s": "2.0e+12", "log10_rate_constant_per_s": {"rev-vdW-DF2": [-3.6, -0.8, 1.2], "r²SCAN+rVV10": [-4.7, -1.7, 0.4], "optB88-vdW": [-4.4, -1.5, 0.6], "RPBE": [-6.4, -3.1, -0.7], "range": [2.8, 2.3, 1.9], "range_without_RPBE": [1.1, 0.9, 0.8]}}, "from_the_gas": {"about": "Of an ideal gas that is trapped at every collision, and then either leaves or takes this step, on 15 sites a nm². It assumes a free way to where the path begins, which may be a ready hole in the layer, so the real chance may be orders of magnitude lower.", "collisions_per_site_and_s_at_10_Pa": [5000.0, 4500.0, 4200.0], "log10_chance_per_collision_if_the_way_in_is_free": {"rev-vdW-DF2": [0.0, 0.0, 0.0], "r²SCAN+rVV10": [0.0, 0.0, 0.0], "optB88-vdW": [0.0, 0.0, 0.0], "RPBE": [-24.7, -21.3, -18.9], "range": [24.7, 21.3, 18.9], "range_without_RPBE": [0.0, 0.0, 0.0]}}}, "in_rev-vdW-DF2": {"apart": {"Ni(dmap)2*": "Ni to 2 Ni and 3 Si; O to 1 Si (×2)"}, "along_the_path": {"before": {"eV_against_the_top_on_the_structures_mesh": -1.68, "parting_C25–H26_Å": 1.11, "bonded": "Ni to 2 Ni and 3 Si; O to 1 Si (×2)"}, "top": {"eV_against_the_top_on_the_structures_mesh": 0.0, "parting_C25–H26_Å": 1.68, "bonded": "Ni to 2 Ni and 3 Si; O to 1 Si (×2); H to 1 Ni and 1 Si"}, "after": {"eV_against_the_top_on_the_structures_mesh": -1.12, "parting_C25–H26_Å": 3.4, "bonded": "Ni to 2 Ni and 3 Si; O to 1 Si (×2); C to 1 Si; H to 1 Ni and 1 Si"}}, "at_the_top": {"bonds_to_the_slab_Å": {"Ni1–Si(s)": [2.16, 2.23, 2.51], "Ni1–Ni(s)": [2.6, 2.71], "O8–Si(s)": [1.72], "H26–Ni(s)": [1.66], "H26–Si(s)": [1.8], "O27–Si(s)": [1.71]}, "own_bonds_Å": {"C2–C6": 1.52, "Ni1–O8": 2.18, "C6–O8": 1.46, "C6–C9": 1.53, "C9–N12": 1.46, "N12–C13": 1.46, "N12–C17": 1.46, "C21–C25": 1.52, "C25–O27": 1.41, "C25–C28": 1.52, "Ni1–N31": 2.09, "C28–N31": 1.51, "N31–C32": 1.48, "N31–C36": 1.48}, "bader_charge_e": -1.95, "bader_charges_e": {"Ni1": -0.06, "C2": 0.01, "C6": 0.45, "O8": -1.32, "C9": 0.35, "N12": -0.95, "C13": 0.34, "C17": 0.32, "C21": 0.03, "C25": 0.34, "O27": -1.32, "C28": 0.28, "N31": -0.91, "C32": 0.3, "C36": 0.28}, "work_function_eV": {"the_layer_alone": 4.24, "with_it": 3.4}, "wavenumbers_cm-1": "691i 57 63 88 90 100 111 124 126 147 154 165 170 188 199 209 223 234 241 247 250 258 276 282 291 307 319 323 337 376 397 407 427 463 468 485 507 530 588 616 799 829 835 848 892 904 907 932 954 956 1001 1005 1028 1035 1043 1065 1077 1081 1087 1103 1138 1140 1154 1168 1186 1209 1248 1250 1270 1288 1289 1321 1323 1345 1349 1360 1385 1389 1399 1404 1416 1421 1424 1425 1426 1429 1432 1436 1436 1439 1442 1447 1453 1462 2773 2790 2798 2808 2877 2885 2899 2902 2928 2956 2962 2971 2981 2988 2995 3002 3009 3012 3015 3025 3044 3047 3067", "to_the_nearest_spectators_Å": ["H38–H(l) 2.03", "H22–H(l) 2.24", "O27–H(l) 2.48"], "structure_Å": "Ni1 0.00 0.00 0.98; C2 2.16 2.33 2.91; H3 2.87 3.05 3.34; H4 1.69 2.79 2.03; H5 1.39 2.12 3.66; C6 2.90 1.06 2.50; H7 3.79 1.34 1.90; O8 2.06 0.24 1.65; C9 3.33 0.24 3.72; H10 3.70 0.95 4.50; H11 2.43 -0.24 4.13; N12 4.32 -0.79 3.44; C13 4.32 -1.79 4.49; H14 3.34 -2.28 4.55; H15 4.57 -1.37 5.49; H16 5.07 -2.57 4.26; C17 5.65 -0.21 3.27; H18 5.99 0.32 4.19; H19 5.66 0.49 2.42; H20 6.37 -1.01 3.04; C21 -1.98 -3.32 2.98; H22 -1.98 -4.31 2.50; H23 -0.99 -3.15 3.42; H24 -2.72 -3.34 3.81; C25 -2.39 -2.26 1.98; H26 -1.50 -2.96 0.74; O27 -3.64 -2.65 1.44; C28 -2.49 -0.84 2.52; H29 -2.99 -0.85 3.52; H30 -3.15 -0.27 1.83; N31 -1.22 -0.05 2.67; C32 -0.40 -0.57 3.78; H33 -1.02 -0.77 4.68; H34 0.11 -1.50 3.48; H35 0.37 0.17 4.03; C36 -1.63 1.34 3.01; H37 -0.73 1.96 3.17; H38 -2.19 1.76 2.17; H39 -2.25 1.35 3.93; Ni(s) 0.62 0.17 -1.66; Si(s) -0.53 1.70 -0.36; Si(s) -1.25 -1.39 -0.11; Ni(s) 1.00 -2.02 -0.33; Si(s) 2.30 -0.07 -0.03; Ni(s) -1.41 -3.61 -0.79; Si(s) -3.63 -3.30 -0.14; H(l) -4.06 2.49 2.40; H(l) -1.15 -6.29 1.87; H(l) -5.99 -3.17 2.01"}}, "doubts": ["Some of these results are doubtful; see the notes after them."], "notes_on_the_results": {"doubts": ["Ni(dmap)2* is 1.58 eV higher in rev-vdW-DF2 in the lowest pose found with no bond past the usual limit.", "In rev-vdW-DF2 1 of 6 starts of Ni(dmap)2* on the clean face didn't stay as they were. The lowest of those became Ni(dmap)* + dmap*, 0.53 eV above the given state, which may be short-lived."]}, "run_times": ["a search for a fragment's layers with the learned potential PET-MAD (200 atoms): 7,613 s on 16 vCPUs (AMD EPYC).", "anneals by molecular dynamics, and relaxations with a learned potential, and not DFT (144 atoms): 77 s on one shared H100.", "relaxations with a learned potential, and not DFT (144 atoms): 1 s on one shared H100.", "rev-vdW-DF2 relaxation of a slab in our DFT code, 5 runs (144 atoms): 198 to 628 s each on 16 vCPUs (AMD EPYC, Intel Xeon).", "rev-vdW-DF2 single point on a slab in our DFT code, with a search for lower electronic states, 2 runs (144 atoms): 77 to 675 s each on 16 vCPUs (Intel Xeon).", "a search for a fragment's poses with the learned potential PET-MAD (159 atoms): 4,550 s on 16 vCPUs (Intel Xeon).", "a search for a step's saddles with the learned potential PET-MAD, 4 runs (159 to 183 atoms): 1,408 to 4,275 s each on 16 vCPUs (AMD EPYC, Intel Xeon).", "a search for a fragment's poses among spectators with the learned potential PET-MAD (183 atoms): 2,977 s on 16 vCPUs (Intel Xeon).", "rev-vdW-DF2 search for a saddle and its ends in our DFT code, with the learned potential PET-MAD choosing the steps, 3 runs (183 atoms): 2,573 to 22,411 s each on 16 vCPUs (AMD EPYC, Intel Xeon).", "a run of our DFT code that needed more memory (144 atoms): 935 s on 16 vCPUs (Intel Xeon).", "rev-vdW-DF2 single point on a slab in our DFT code, with a search for lower electronic states, 2 runs (144 to 183 atoms): 274 to 333 s each on 32 vCPUs (AMD EPYC).", "r²SCAN+rVV10 single point on a slab in our DFT code, with a search for lower electronic states, 2 runs (144 to 183 atoms): 289 to 590 s each on 16 vCPUs (AMD EPYC, Intel Xeon).", "optB88-vdW single point on a slab in our DFT code, with a search for lower electronic states, 2 runs (144 to 183 atoms): 98 to 161 s each on 16 vCPUs (AMD EPYC, Intel Xeon).", "RPBE single point on a slab in our DFT code, with a search for lower electronic states, 2 runs (144 to 183 atoms): 87 to 171 s each on 16 vCPUs (AMD EPYC, Intel Xeon).", "rev-vdW-DF2 force constants of an adsorbate by finite differences in our DFT code, 7 runs (183 atoms): 1,449 to 5,940 s each on 16 vCPUs (AMD EPYC, Intel Xeon)."]}